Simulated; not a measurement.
{"formula": "Ba3Co4Ga4", "space_group": "I-42m", "property": "electric field gradients and quadrupole couplings", "method": {"name": "r²SCAN", "program": "dft", "known_error": "In our tests on 74 crystals, none a known magnet or with a U, 83 quadrupole couplings lay typically 10% from the measured ones, but small ones can be far off, and in four salts with nearly degenerate d orbitals Fe's Mössbauer splittings were mostly 1.6 to 3 times too large."}, "notes": ["The gradients are for atoms at rest. Vzz is the tensor's principal value of largest size. A coupling is the size of eQVzz/h, for the isotope's tabulated quadrupole moment Q (Stone, IAEA, INDC(NDS)-0833, 2021). A site's number counts its element's sites in the structure's order.", "The gradients are those of the magnetic state, whose order, uneven filling of the orbitals or slight distortion can give a site a gradient or an asymmetry that the structure's symmetry forbids. Where it makes a site's atoms differ, the largest is given. An NQR line leaves out the hyperfine field of that order, which would split it.", "The remaining notes are on the crystal's structure and ground state.", "r²SCAN puts the magnetic metals Cr, Fe and Co too low in energy beside many of their compounds, so one that has been made can seem unstable, most of all where that element is among its competing phases.", "r²SCAN can give a metal moments that are too large, or that the real one lacks, and can choose the wrong order."], "caution": "Some of these results are doubtful; see the notes after them.", "values": {"sites": {"Ba1": {"Vzz_1e21_V_per_m2": -21.5, "asymmetry": 0.0, "isotope": "137Ba", "quadrupole_coupling_size_MHz": 123, "highest_NQR_line_MHz": 61.3}, "Ba2": {"Vzz_1e21_V_per_m2": -14.9, "asymmetry": 0.61, "isotope": "137Ba", "quadrupole_coupling_size_MHz": 85.0, "highest_NQR_line_MHz": 45.1}, "Co": {"Vzz_1e21_V_per_m2": -0.89, "asymmetry": 0.71, "isotope": "59Co", "quadrupole_coupling_size_MHz": 9.02, "highest_NQR_line_MHz": 1.83}, "Ga": {"Vzz_1e21_V_per_m2": -10.1, "asymmetry": 0.09, "Vzz_axis": "towards a neighbouring Co", "isotope": "69Ga", "quadrupole_coupling_size_MHz": 41.9, "highest_NQR_line_MHz": 21.0}}}, "structure": {"cell": {"a": 7.691, "c": 8.079}, "sites": [["Ba", "2a", 0, 0, 0], ["Ba", "4c", 0, 0.5, 0], ["Co", "8i", 0.1083, 0.1083, 0.3783], ["Ga", "8i", 0.1987, 0.1987, 0.7017]], "relaxed_in": "r²SCAN", "starting_structure": "a calculated one from the Alexandria database"}, "ground_state": {"method": "r²SCAN", "program": "dft", "energy_above_hull_meV_per_atom": 229, "magnetic_order": "antiferromagnetic", "kind_of_order_is_decided_in_this_method": false}, "notes_on_the_results": {"notes": ["Among the atoms of Ga, Vzz lies along 4 different directions.", "By Löwdin's projections, Ga's p orbital along the axis of Vzz holds 0.93 electrons, and the two across it 0.69 each on average. These counts move charge from anions to cations, so they compare only between sites with like neighbours, and to about 0.03 electron. In our tests such counts followed large changes of a gradient, but not always those of about 10%.", "At Ba1, Ba2 and Co, a coarser mesh of k-points may change the gradient by up to a quarter, or by 0.04 × 10²¹ V/m² where it is small.", "The remaining notes are on the crystal's structure and ground state.", "The crystal's relaxation began in space group I-43m with 11 atoms in the primitive cell, and didn't keep that symmetry.", "The magnetic order is undecided, since the lowest states are too close to rank with confidence.", "The pattern of the opposed spins is in doubt, since the order that was lowest in rougher runs seems to lack a change of structure by which the ground state gained.", "Against the structure on which the magnetic orders were first compared, the lowest one's relaxation strains the crystal by up to 3.9% and shifts atoms by up to 0.10 Å."]}, "run_times": {"this_property": ["r²SCAN single point with electric field gradients, 2 runs (11 atoms, spin-polarised): 88 s (384 k-points) and 4.2 min (864 k-points) on 16 vCPUs (Intel Xeon).", "r²SCAN single point (11 atoms, 384 k-points, spin-polarised): 1.7 min on 16 vCPUs (AMD EPYC).", "Together these used 2.0 vCPU-hours."]}}